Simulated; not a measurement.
{"formula": "Rb3K3Se4S2", "space_group": "P-62m", "property": "Bader charges", "method": {"name": "r²SCAN+rVV10, with Bader's analysis of the density", "program": "our DFT code", "known_error": "In our tests on over 100 crystals, our DFT code's and VASP's mean charges of an element differed by 0.01 e in the median, and by about 0.3 e at most, in perchlorates, where our DFT code's match a calculation with all the electrons."}, "notes": ["A Bader charge is not an oxidation state: in a salt it's usually smaller, and in an alloy it also counts how the atoms share the space.", "Our own script averages the atoms' charges, and gives any maximum of the density on a bond between two like atoms of a non-metal or metalloid to those atoms.", "The remaining notes are on the crystal's structure and ground state.", "The gap in r²SCAN+rVV10 is typically 20 to 30% too narrow, by our tests."], "values": {"mean_charges_e": {"Rb": 0.78, "K": 0.81, "Se": -0.79, "S": -0.81}, "mean_basin_volumes_Å3": {"Rb": 29.5, "K": 23.4, "Se": 42.1, "S": 37.4}}, "structure": {"cell": {"a": 8.868, "c": 6.12}, "sites": [["Rb", "3f", 0.3493, 0, 0], ["K", "3g", 0.699, 0, 0.5], ["Se", "4h", "1/3", "2/3", 0.3037], ["S", "2e", 0, 0, 0.1748]], "relaxed_in": "r²SCAN+rVV10", "starting_structure": "a calculated one from the Open Quantum Materials Database"}, "ground_state": {"method": "r²SCAN+rVV10", "program": "our DFT code", "energy_above_hull_meV_per_atom": 13, "magnetic_order": "none"}, "notes_on_the_results": {"notes": ["The basins leave out 4% of the cell, where the density is under 0.001 electrons per bohr³."]}, "run_times": {"this_property": ["Our DFT code, r²SCAN+rVV10 single point with Bader charges (12 atoms, 150 k-points): 49 s on 4 vCPUs (Intel Xeon)."]}}